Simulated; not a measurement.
{"formula": "Sr2LaZn", "space_group": "P4mm", "property": "plasma frequency and Fermi velocity", "method": {"name": "r²SCAN", "program": "The DFT code and BoltzTraP2 26.3.1", "known_error": "In our tests on 28 metals, its plasma frequencies missed the measured ones by 13% in the median and were mostly too high, most of all in the magnets Fe and FeSn, at 1.7 and 2.6 times the measured."}, "notes": ["BoltzTraP2 interpolated the bands from 315 irreducible k-points. The sums over the Fermi surface are at 300 K, without spin–orbit coupling. The plasma frequency is Drude's, unscreened. All electrons are taken to have one mean free path λ, which isn't calculated. Correlations that make electrons heavier are left out.", "These are the figures of the magnetic order that is given, and can change much with that order.", "The remaining notes are on the crystal's structure and ground state.", "r²SCAN can give a metal moments that are too large, or that the real one lacks, and can choose the wrong order."], "values": {"plasma_frequency_eV": 1.64, "rms_fermi_velocity_1e5_m_per_s": 3.27, "resistivity_times_mean_free_path_1e-16_ohm_m2": 67.1, "lowest_plasma_frequency_eV": 1.14, "highest_plasma_frequency_eV": 1.84, "resistivity_times_mean_free_path_along_best_axis_1e-16_ohm_m2": 54.0, "resistivity_times_mean_free_path_along_worst_axis_1e-16_ohm_m2": 131, "spin_polarisation_of_current_percent": -80}, "structure": {"cell": {"a": 3.923, "c": 10.222}, "sites": [["Sr", "1a", 0, 0, 0], ["Sr", "1b", 0.5, 0.5, 0.3426], ["La", "1a", 0, 0, 0.6497], ["Zn", "1b", 0.5, 0.5, 0.8015]], "relaxed_in": "r²SCAN", "starting_structure": "a calculated one from the Alexandria database"}, "ground_state": {"method": "r²SCAN", "program": "dft", "energy_above_hull_meV_per_atom": 57, "magnetic_order": "ferromagnetic"}, "notes_on_the_results": {"notes": ["The plasma frequency is 1.84 eV in the ab plane and 1.14 along c, with a root mean square of 1.64.", "The resistivity times λ is 54.0 × 10⁻¹⁶ Ω m² in the ab plane and 131 along c, with a harmonic mean of 67.1.", "The mean plasma frequency is 0.51 eV for the majority spin and 1.56 eV for the minority spin, which add in squares. In these sums the two spins have 0.13 and 0.25 states per eV and atom, with root-mean-square velocities of 1.72 and 3.86 × 10⁵ m/s. With one relaxation time, the current's spin polarisation is 80%, in favour of the minority spin."]}, "run_times": {"this_property": ["r²SCAN single point with band energies, 5 runs (4 atoms, 1,352 k-points, spin-polarised): from 21 s (bands at 56 k-points) to 69 s (bands at 315 k-points) on 16 vCPUs, summing to 3.1 min.", "BoltzTraP2, band interpolation and Boltzmann transport, 3 runs (4 atoms, 7 bands): from 3 s (56 irreducible k-points) to 4 s (315 irreducible k-points) on 4 vCPUs (Intel Xeon), summing to 10 s.", "Together these used 50 vCPU-minutes."]}}